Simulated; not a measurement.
{"material": "amorphous Hf₃₆Ta₂₉Al₁₈Zr₁₇ oxide", "family": "amorphous high-κ oxides", "design": {"base": "Hf", "second": "Al", "second_percent": 18, "third": "Zr", "third_percent": 17, "fourth": "Ta", "fourth_percent": 29, "nitrogen": 0}, "nominal_atomic_percent": {"Al": 5.89, "Hf": 11.78, "O": 67.27, "Ta": 9.49, "Zr": 5.56}, "method": "One cell of this glass, which learned potentials quenched from the melt and DFT then relaxed. One cell's values scatter about the glass's. Springs kept the hot anions from pairing. So fast a quench leaves more disorder than a real glass has, and the composition may really crystallise or unmix. VASP then calculated the cells in r²SCAN+rVV10 at one k-point, without spin. A cell counts as relaxed if no force is over 0.15 eV/Å. A learned potential proposes how the ions follow a strain or a field, and directions in which it slides are pinned. That can leave one cell's modulus a fifth too high. The moduli are Voigt's averages, an upper bound. Neighbours are counted within 1.32 times the cation's usual distance to its three nearest anions, and their means are over the cations. The mean bond length averages each kind of bond's median. The formation energy is from the elements' crystals and molecules, whose runs had their own cutoff and k-meshes, with no correction. The electrons' responses are plain r²SCAN's. The spectrum is of independent electrons on a finer mesh, with the empty bands raised by HSE06's shift. Tauc's line is fitted where α is 30,000 to 200,000 per cm, and no gap is given where it ends well below the cells' lowest transitions. The index is at 633 nm, from ε∞ in a finite field, with that spectrum's dispersion.", "check_against_measurements": {"summary": "Against measurements on dense films and bulk glasses of oxides and oxynitrides, this method's mean error, and its root-mean-square error in a change, were: density 1% low and 5% (45 cases); Young's modulus 18% low and 21% (29 cases); index 1% high and 3% (34 cases); dielectric constant κ 3% low and 37% (76 cases); Tauc gap 13% low and 23% (31 cases, and 1 with no value). Over amorphous materials of all sorts, they were 1% high and 2% for 50 bond lengths, and 1% high and 13% for 53 coordination numbers. No formation energy or thermal conductivity was compared.", "properties": {"density": {"bar": "met", "least_change_taken_as_resolved": "12%"}, "Young's modulus": {"bar": "missed, with an error in a change of 21% (23% among films), against a bar of 11% and 64% for predicting no change", "least_change_taken_as_resolved": "26%"}, "refractive index": {"bar": "missed, with an error in a change of 4.1% among films, against a bar of 3.5% and 19% for predicting no change", "least_change_taken_as_resolved": "7%"}, "dielectric constant κ": {"bar": "missed, with an error in a change of 37% (45% among films), against a bar of 15% and 90% for predicting no change", "least_change_taken_as_resolved": "57%"}, "Tauc gap": {"bar": "missed, with an error in a change of 23%, against a bar of 9% and 39% for predicting no change", "least_change_taken_as_resolved": "26%"}, "mean bond length": {"bar": "missed, with an error in a change of 2.7% among films, against a bar of 2% and 22% for predicting no change", "least_change_taken_as_resolved": "4%"}, "mean coordination number": {"bar": "missed, with an error in a change of 13% (15% among films), against a bar of 10% and 69% for predicting no change", "least_change_taken_as_resolved": "17%"}}}, "atoms_in_the_cell": {"Al": 6, "Hf": 12, "O": 68, "Ta": 10, "Zr": 5}, "density_g_per_cm3": 7.401, "youngs_modulus_gpa": 125.697, "mean_coordination": 5.606, "mean_bond_length_angstrom": 2.027, "formation_energy_ev_per_atom": -3.364, "bulk_modulus_gpa": 91.523, "shear_modulus_gpa": 49.444, "failures": [], "structure_from_the_learned_potential": {"cubic_cell_side_angstrom": 10.879, "positions_angstrom": {"Al": [[9.02, 10.224, 1.998], [7.984, 10.138, 10.03], [0.508, 10.377, 8.32], [9.615, 3.642, 3.066], [6.807, 2.347, 9.141], [5.342, 0.255, 0.304]], "Hf": [[2.677, 6.04, 9.462], [3.572, 1.365, 8.679], [0.129, 5.753, 6.535], [5.065, 4.443, 0.286], [10.475, 0.741, 4.563], [8.79, 7.694, 3.266], [5.012, 8.256, 10.736], [6.205, 5.783, 8.326], [3.546, 10.562, 4.039], [9.932, 1.888, 0.036], [5.583, 2.631, 5.876], [10.443, 7.992, 10.604]], "O": [[6.182, 4.54, 6.256], [9.996, 7.26, 7.309], [8.827, 8.756, 9.348], [1.086, 8.737, 1.128], [3.779, 7.716, 6.764], [7.276, 6.773, 6.548], [9.362, 6.221, 10.443], [3.798, 3.65, 5.328], [2.19, 10.501, 2.483], [0.532, 0.982, 0.966], [7.252, 2.325, 7.296], [1.415, 4.176, 5.784], [6.407, 9.774, 10.665], [2.045, 3.852, 2.732], [3.581, 10.03, 6.012], [10.827, 2.5, 3.69], [1.756, 5.943, 7.76], [10.669, 4.337, 8.056], [8.497, 0.701, 3.165], [9.397, 8.387, 1.341], [3.338, 7.797, 9.874], [10.345, 5.068, 2.4], [7.331, 6.383, 3.667], [5.333, 9.966, 3.893], [10.476, 10.132, 3.045], [0.624, 9.838, 9.984], [8.091, 5.135, 8.334], [10.719, 7.532, 3.674], [10.357, 1.53, 8.804], [4.286, 6.242, 4.666], [8.542, 8.675, 5.051], [6.187, 0.877, 1.702], [4.49, 5.223, 2.076], [2.04, 6.661, 2.35], [6.602, 9.741, 6.532], [8.646, 0.446, 5.589], [6.308, 3.47, 1.505], [3.054, 4.601, 10.827], [4.31, 10.187, 8.647], [7.758, 0.649, 8.978], [3.478, 1.652, 3.805], [10.811, 3.744, 10.812], [2.898, 8.483, 3.877], [7.987, 3.706, 3.925], [4.23, 5.493, 8.011], [5.352, 1.546, 9.957], [1.384, 1.527, 5.465], [3.946, 10.049, 0.528], [8.9, 0.079, 0.413], [4.714, 1.429, 7.03], [10.016, 2.281, 6.355], [9.417, 5.336, 5.351], [5.653, 6.221, 10.417], [4.906, 7.843, 1.803], [0.993, 6.429, 10.585], [1.268, 8.937, 7.584], [5.935, 7.93, 8.519], [2.683, 3.095, 8.184], [9.804, 10.266, 7.455], [6.349, 1.638, 4.338], [5.926, 3.928, 9.312], [1.752, 0.684, 7.929], [1.605, 6.842, 5.515], [2.684, 1.125, 10.472], [8.375, 3.038, 9.921], [7.674, 9.274, 2.744], [1.087, 9.834, 4.898], [8.9, 2.676, 1.705]], "Ta": [[2.197, 2.927, 4.338], [7.581, 5.366, 5.191], [7.154, 2.199, 2.586], [8.861, 1.18, 7.358], [1.899, 10.615, 0.542], [9.441, 4.641, 9.506], [4.975, 9.145, 7.334], [1.119, 8.705, 3.021], [2.135, 8.626, 6.04], [3.881, 6.73, 2.901]], "Zr": [[7.187, 10.313, 4.443], [1.107, 5.0, 1.323], [3.257, 5.5, 6.248], [8.492, 8.429, 7.145], [0.96, 2.533, 7.397]]}}, "structure_relaxed_by_dft": {"cubic_cell_side_angstrom": 10.828, "positions_angstrom": {"Al": [[8.929, 10.195, 1.985], [7.934, 10.107, 9.969], [0.607, 10.259, 8.215], [9.552, 3.708, 3.124], [6.791, 2.352, 9.107], [5.322, 0.265, 0.373]], "Hf": [[2.628, 6.05, 9.391], [3.597, 1.288, 8.637], [0.15, 5.69, 6.405], [4.983, 4.412, 0.275], [10.394, 0.712, 4.467], [8.722, 7.726, 3.24], [4.971, 8.246, 10.636], [6.152, 5.789, 8.324], [3.296, 10.682, 4.124], [9.905, 1.919, 0.103], [5.627, 2.616, 5.885], [10.336, 7.979, 10.543]], "O": [[6.066, 4.57, 6.265], [9.994, 7.214, 7.172], [8.764, 8.718, 9.281], [0.991, 8.698, 1.102], [3.843, 7.618, 6.684], [7.238, 6.789, 6.54], [9.213, 6.21, 10.451], [3.813, 3.515, 5.302], [2.131, 10.372, 2.498], [0.531, 0.996, 1.056], [7.349, 2.411, 7.26], [1.422, 3.973, 5.791], [6.37, 9.754, 10.624], [2.007, 3.832, 2.646], [3.458, 9.966, 6.096], [10.744, 2.553, 3.747], [1.754, 5.838, 7.663], [10.559, 4.357, 8.001], [8.53, 0.743, 3.168], [9.241, 8.372, 1.3], [3.243, 7.807, 9.877], [10.28, 5.089, 2.373], [7.277, 6.417, 3.677], [5.163, 10.078, 4.09], [10.369, 9.961, 3.028], [0.606, 9.846, 9.916], [8.036, 5.12, 8.279], [10.63, 7.403, 3.662], [10.268, 1.683, 8.836], [4.346, 6.144, 4.622], [8.517, 8.691, 5.025], [6.231, 0.853, 1.733], [4.385, 5.229, 2.026], [2.039, 6.699, 2.326], [6.602, 9.67, 6.535], [8.568, 0.504, 5.591], [6.227, 3.469, 1.513], [2.975, 4.597, 10.734], [4.277, 10.092, 8.682], [7.713, 0.642, 8.88], [3.632, 1.738, 3.513], [10.787, 3.759, 10.74], [2.926, 8.442, 3.903], [7.883, 3.734, 3.916], [4.193, 5.49, 8.022], [5.331, 1.545, 9.95], [1.636, 1.142, 4.892], [3.898, 10.048, 0.558], [8.85, 0.117, 0.396], [4.838, 1.333, 7.027], [10.376, 1.923, 6.296], [9.328, 5.208, 5.347], [5.588, 6.195, 10.389], [4.943, 7.843, 1.785], [0.91, 6.42, 10.465], [1.329, 8.78, 7.603], [5.835, 7.906, 8.524], [2.823, 3.074, 8.12], [9.809, 10.219, 7.456], [6.374, 1.653, 4.342], [5.877, 3.909, 9.251], [1.726, 0.731, 7.817], [1.683, 6.652, 5.399], [2.594, 1.131, 10.373], [8.286, 3.056, 9.964], [7.552, 9.302, 2.747], [1.002, 9.576, 4.916], [8.872, 2.745, 1.73]], "Ta": [[2.236, 2.844, 4.203], [7.486, 5.39, 5.203], [7.14, 2.243, 2.583], [8.903, 1.187, 7.34], [1.861, 10.552, 0.547], [9.342, 4.646, 9.501], [4.934, 9.131, 7.274], [1.118, 8.558, 3.015], [2.154, 8.459, 6.011], [3.908, 6.765, 2.9]], "Zr": [[7.056, 10.324, 4.432], [1.09, 5.021, 1.292], [3.318, 5.37, 6.214], [8.501, 8.432, 7.074], [0.977, 2.679, 7.585]]}}, "run_times": ["melt and quench on the learned potential PET-MAD-S 1.6 (with VASP's single points, to correct its pressure), 6 runs (97 to 104 atoms): 5,967 to 9,917 s each on 4 vCPUs (AMD EPYC).", "r²SCAN+rVV10 relaxation in VASP, 6 runs (97 to 104 atoms): 416 to 3,938 s each on 16 vCPUs (AMD EPYC, Intel Xeon).", "r²SCAN response to a field in VASP, 4 runs (97 to 104 atoms): 972 to 3,956 s each on 16 vCPUs (AMD EPYC, Intel Xeon).", "r²SCAN+rVV10 force constants in VASP, 4 runs (97 to 104 atoms): 518 to 965 s each on 16 vCPUs (AMD EPYC, Intel Xeon).", "r²SCAN+rVV10 elastic constants in VASP, 6 runs (97 to 104 atoms): 714 to 1,522 s each on 16 vCPUs (AMD EPYC, Intel Xeon).", "HSE06 levels in VASP, 4 runs (97 to 104 atoms): 187 to 331 s each on 16 vCPUs (AMD EPYC, Intel Xeon).", "r²SCAN optical spectrum in VASP, 4 runs (97 to 104 atoms): 595 to 900 s each on 16 vCPUs (AMD EPYC, Intel Xeon)."]}